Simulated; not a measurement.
{"formula": "MgMn4Ta4Nb4O24", "space_group": "P1", "property": "band gap", "method": {"name": "HSE06, without phonons or spin–orbit coupling, but for the values that name the coupling", "program": "dft", "known_error": "In our tests on 44 magnetic insulators of 3d metals, HSE06 missed the measured gap, mostly an edge of absorption, by 0.7 eV on average, and was usually too wide."}, "notes": ["Whether the gap is direct is judged in the zone of the magnetic cell, which is twice as large as the crystal's primitive cell and folds its bands.", "That is with the moments along c, and is only an estimate, since a magnet's band edges may be other states in the two methods.", "The remaining notes are on the crystal's structure and ground state.", "r²SCAN+U can choose the wrong magnetic order, or give one to a crystal that really has none."], "caution": "The crystal's structure or ground state is in some doubt; see the notes after the results.", "structure": {"cell": {"a": 5.094, "b": 5.906, "c": 14.607, "alpha": 90.69, "beta": 91.23, "gamma": 90.57}, "sites": [["Mg", "1a", 0, -0.0175, -0.0022], ["Mn", "1a", 0.0206, 0.3657, 0.6547], ["Mn", "1a", 0.52, 0.2183, 0.1488], ["Mn", "1a", 0.5225, 0.7087, 0.6542], ["Mn", "1a", 0.9733, 0.8625, 0.1798], ["Ta", "1a", 0.0611, 0.4577, 0.9898], ["Ta", "1a", 0.5021, 0.2119, 0.495], ["Ta", "1a", 0.5484, 0.2309, 0.8213], ["Ta", "1a", 0.9936, 0.362, 0.3251], ["Nb", "1a", 0.0459, 0.8799, 0.8039], ["Nb", "1a", 0.4828, 0.7177, 0.3217], ["Nb", "1a", 0.5108, 0.7062, 0.9926], ["Nb", "1a", 0.9972, 0.8599, 0.497], ["O", "1a", 0.1632, 0.6666, 0.4036], ["O", "1a", 0.1727, 0.1673, 0.4137], ["O", "1a", 0.179, 0.6642, 0.7312], ["O", "1a", 0.1755, 0.7301, 0.0676], ["O", "1a", 0.1761, 0.2316, 0.0673], ["O", "1a", 0.2158, 0.145, 0.7506], ["O", "1a", 0.3072, 0.4422, 0.2603], ["O", "1a", 0.3251, 0.9389, 0.5572], ["O", "1a", 0.3507, 0.9214, 0.2439], ["O", "1a", 0.3365, 0.9398, 0.9019], ["O", "1a", 0.3548, 0.4371, 0.8978], ["O", "1a", 0.3651, 0.4162, 0.5746], ["O", "1a", 0.6667, 0.9086, 0.4156], ["O", "1a", 0.6745, 0.4026, 0.4064], ["O", "1a", 0.6832, 0.4263, 0.7385], ["O", "1a", 0.6855, 0.9467, 0.0747], ["O", "1a", 0.7055, 0.9499, 0.7549], ["O", "1a", 0.6985, 0.4759, 0.0548], ["O", "1a", 0.804, 0.6299, 0.2641], ["O", "1a", 0.8268, 0.1348, 0.559], ["O", "1a", 0.8457, 0.1628, 0.2425], ["O", "1a", 0.8624, 0.6584, 0.5749], ["O", "1a", 0.8589, 0.2024, 0.9034], ["O", "1a", 0.8759, 0.7188, 0.9113]], "relaxed_in": "r²SCAN+U (U = 1.7 eV on Mn)", "starting_structure": "a calculated one from the Materials Project"}, "values": {"band_gap_eV": 1.56, "gap_type": "indirect", "least_direct_gap_eV": 1.61, "band_gap_with_spin_orbit_eV": 1.56, "sizes_of_the_largest_moments_within_atomic_spheres_μB": {"Mn": 4.24}}, "ground_state": {"method": "r²SCAN+U", "program": "dft", "energy_above_hull_meV_per_atom": 58, "band_gap_eV": 0.77, "band_gap_with_spin_orbit_eV": 0.77, "magnetic_order": "antiferromagnetic", "kind_of_order_is_decided_in_this_method": false}, "notes_on_the_results": {"notes": ["Spin–orbit coupling doesn't change the gap in r²SCAN+U on this structure, and so is taken not to change HSE06's.", "The remaining notes are on the crystal's structure and ground state.", "The magnetic order is undecided, since the lowest states are too close to rank with confidence."]}, "run_times": {"this_property": ["HSE06 single point with band energies (74 atoms, 9 k-points, bands at 2 k-points, spin-polarised): 4.4 min on 32 vCPUs (AMD EPYC)."]}}